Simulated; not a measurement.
{"formula": "K3Mn2F7", "space_group": "I4/mmm", "property": "electric field gradients and quadrupole couplings", "method": {"name": "r²SCAN+U (U = 1.7 eV on Mn)", "program": "dft", "known_error": "In our tests on 74 crystals, none a known magnet or with a U, 83 quadrupole couplings lay typically 10% from the measured ones, but small ones can be far off, and in four salts with nearly degenerate d orbitals Fe's Mössbauer splittings were mostly 1.6 to 3 times too large."}, "notes": ["The gradients are for atoms at rest. Vzz is the tensor's principal value of largest size. A coupling is the size of eQVzz/h, for the isotope's tabulated quadrupole moment Q (Stone, IAEA, INDC(NDS)-0833, 2021). A site's number counts its element's sites in the structure's order.", "The gradients are those of the magnetic state, whose order, uneven filling of the orbitals or slight distortion can give a site a gradient or an asymmetry that the structure's symmetry forbids. Where it makes a site's atoms differ, the largest is given. An NQR line leaves out the hyperfine field of that order, which would split it.", "The remaining notes are on the crystal's structure and ground state.", "In our tests on five chlorides and bromides, the gap in r²SCAN with a U was up to 1.5 eV too narrow. We have tested no fluoride, whose gap may be several eV too narrow.", "r²SCAN+U can choose the wrong magnetic order, or give one to a crystal that really has none."], "structure": {"cell": {"a": 4.189, "c": 21.516}, "sites": [["K", "2a", 0, 0, 0], ["K", "4e", 0, 0, 0.1849], ["Mn", "4e", 0, 0, 0.4017], ["F", "2b", 0, 0, 0.5], ["F", "4e", 0, 0, 0.3046], ["F", "8g", 0, 0.5, 0.0962]], "relaxed_in": "r²SCAN+U (U = 1.7 eV on Mn)", "starting_structure": "a calculated one from the Materials Project"}, "values": {"sites": {"K1": {"Vzz_1e21_V_per_m2": 0.29, "asymmetry": 0.0, "isotope": "39K", "quadrupole_coupling_size_MHz": 0.427, "highest_NQR_line_MHz": 0.214}, "K2": {"Vzz_1e21_V_per_m2": -1.55, "asymmetry": 0.0, "isotope": "39K", "quadrupole_coupling_size_MHz": 2.26, "highest_NQR_line_MHz": 1.13}, "Mn": {"Vzz_1e21_V_per_m2": -0.67, "asymmetry": 0.0, "Vzz_axis": "along c (towards a neighbouring F)", "isotope": "55Mn", "quadrupole_coupling_size_MHz": 5.33, "highest_NQR_line_MHz": 1.6}, "F1": {"Vzz_1e21_V_per_m2": 5.74, "asymmetry": 0.0}, "F2": {"Vzz_1e21_V_per_m2": 2.64, "asymmetry": 0.0}, "F3": {"Vzz_1e21_V_per_m2": 5.62, "asymmetry": 0.08}}}, "ground_state": {"method": "r²SCAN+U", "program": "dft", "energy_above_hull_meV_per_atom": 0, "magnetic_order": "antiferromagnetic"}, "notes_on_the_results": {"notes": ["By Löwdin's projections, Mn's d orbitals hold 5.22 electrons, and dxy + dx²−y² − (dxz + dyz)/2 − dz² is 0.00, with z along the axis of Vzz. These counts move charge from anions to cations, so they compare only between sites with like neighbours, and to about 0.03 electron. A positive imbalance makes Vzz more positive, but uneven p orbitals, which aren't counted, often outweigh it."]}, "run_times": {"this_property": ["r²SCAN+U single point with electric field gradients (24 atoms, 100 k-points, spin-polarised): 31 s on 16 vCPUs (AMD EPYC).", "r²SCAN+U single point (24 atoms, 100 k-points, spin-polarised): 37 s on 16 vCPUs (AMD EPYC).", "Together these used 18 vCPU-minutes."]}}